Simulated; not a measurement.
{"formula": "CmCu2P2", "space_group": "P-3m1", "property": "relaxed structure and formation energy", "method": {"name": "r²SCAN", "program": "dft", "known_error": "On compounds of Pa to Cm in our tests, with or without rVV10, it missed over 50 measured formation enthalpies by 0.07 to 0.08 eV per atom and 147 volumes by 2.2% on average."}, "notes": ["DFT took every step of the relaxation. No distortion of lower symmetry was looked for, except any that an order of spins or orbitals brings, so the crystal may be unstable against one.", "The values with spin–orbit coupling rest on a further run, with no atom moved and the spins started along c. All the others leave it out. With Pa to Cm we haven't tested the coupling's effect on the formation energy against measurement, and it can differ much between functionals and between programs.", "The hull is built from a list of measured and predicted phases of these elements, in the same method. Most of those were relaxed by a learned potential and then loosely by DFT, which in a few left the potential's cell as it was.", "In our tests the cohesive energies of 22 transition metals missed by 0.4 eV per atom on average, and a compound carries its elements' errors in proportion.", "In our tests the cohesive energies of Th to Cm missed by up to 1 eV per atom.", "The density takes Cm's mass number as 247.", "The states at the Fermi level are averaged over about 0.1 eV.", "Our list of phases has no other structure of this formula, so none was compared.", "Nearly all the compounds of Cm from which the hull is built are copies of like elements' compounds, so a missing competing phase is likelier than usual.", "Curium has no stable isotope, so this crystal is radioactive.", "r²SCAN can choose the wrong magnetic order in a metal."], "values": {"formation_energy_eV_per_atom": -0.768, "energy_above_hull_meV_per_atom": 0, "cohesive_energy_eV_per_atom": 4.44, "band_gap_eV": 0.0, "states_at_fermi_level_per_eV_per_atom": 0.48, "unenhanced_sommerfeld_coefficient_mJ_per_K2_per_mol_of_atoms": 1.12, "density_g_per_cm3": 8.43, "volume_Å3_per_atom": 17.18, "magnetic_order": "ferromagnetic", "kind_of_order_is_decided_in_this_method": true, "net_moment_μB_per_formula_unit": 6.61, "formation_energy_with_spin_orbit_eV_per_atom": -0.768, "band_gap_with_spin_orbit_eV": 0.0, "states_at_fermi_level_with_spin_orbit_per_eV_per_atom": 0.46, "dimensions_of_bonding": 3, "is_polar": false, "nearest_neighbours_Å": {"Cu–P": 2.35, "Cm–P": 2.85}, "neighbours": {"Cm": "6 P at 2.85 Å and 6 Cu at 3.29 Å [CmP₆ octahedron, angles 87 to 93°]", "Cu": "4 P at 2.35 Å, 3 Cu at 2.83 Å and 3 Cm at 3.29 Å [CuP₄ tetrahedron, angles 106 to 113°]", "P": "4 Cu at 2.35 Å and 3 Cm at 2.85 Å"}, "shortest_distances_of_other_pairs_Å": {"Cm–Cm": 3.91}}, "structure": {"cell": {"a": 3.912, "c": 6.48}, "sites": [["Cm", "1a", 0, 0, 0], ["Cu", "2d", "1/3", "2/3", 0.369], ["P", "2d", "1/3", "2/3", 0.7321]], "relaxed_in": "r²SCAN", "before_relaxation": {"source": "a guess, made by putting other elements into another crystal's structure, with its cell estimated from like compounds, by learned potentials and a fit to DFT's volumes", "space_group": "P-3m1", "cell": {"a": 3.946, "c": 6.468}, "sites": [["Cm", "1a", 0, 0, 0], ["Cu", "2d", "1/3", "2/3", 0.3632], ["P", "2d", "1/3", "2/3", 0.7287]]}}, "notes_on_the_results": {"notes": ["Through its 6 P, Cm shares edges with 6 Cm and 6 Cu, and corners with 12 Cu. Through its 4 P, Cu shares edges with 3 Cm and 3 Cu, and corners with 6 Cm and 6 Cu (Cu–P–Cu 113°).", "The formation energy is relative to antiferromagnetic distorted double hcp Cm, fcc Cu and black P (measured enthalpies usually start from red P or else from white P, which lies higher).", "The relaxed crystal is itself among the listed phases, one built by analogy with a form of SmCu₂P₂.", "The lowest mixture of other formulas isn't listed, since one of its compounds is held out so that predictions can be checked on it. It counts in the hull as any other does."]}, "run_times": {"relaxation_and_ground_state": ["r²SCAN single point, 6 runs (spin-polarised): from 19 s (5 atoms, 576 k-points, light settings) to 69 s (5 atoms, 1,352 k-points) on 4 vCPUs, summing to 3.8 min.", "r²SCAN single point, 7 runs (spin-polarised): from 27 s (20 atoms, 144 k-points, light settings) to 5.7 min (20 atoms, 384 k-points) on 16 vCPUs, summing to 9.7 min.", "r²SCAN relaxation, 2 runs (spin-polarised): 1.7 min (5 atoms, 450 k-points, 6 steps) and 4.6 min (20 atoms, 384 k-points, 4 steps) on 16 vCPUs (Intel Xeon).", "r²SCAN single point with band energies (5 atoms, 1,536 k-points, bands at 320 k-points, spin-polarised): 34 s on 16 vCPUs (Intel Xeon).", "r²SCAN single point with density of states (5 atoms, 243 k-points, 1,944-point k-mesh for the density of states, spin-polarised): 30 s on 4 vCPUs (Intel Xeon).", "r²SCAN+SOC single point with density of states (5 atoms, 243 k-points, 1,944-point k-mesh for the density of states): 56 s on 16 vCPUs (Intel Xeon).", "Together these used 5.0 vCPU-hours."]}}